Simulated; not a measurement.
{"formula": "TiIr4Ga3", "space_group": "Pmma", "property": "Mössbauer parameters", "of": {"nucleus": "193Ir"}, "method": {"name": "r²SCAN", "program": "dft", "known_error": "These runs use's own PAW data, which differ from the ground state's."}, "notes": ["Spin–orbit coupling is left out, which can move the gradients at and beside Ir. In our tests it moved some heavy elements' by next to nothing, and Bi's in Bi₂Se₃ by over half.", "Where the asymmetry is near 1, the signs and Vzz's axis say little."], "caution": "The crystal's structure or ground state is in some doubt; see the notes after the results.", "structure": {"cell": {"a": 8.758, "b": 5.835, "c": 4.422}, "sites": [["Ti", "2a", 0, 0, 0], ["Ir", "4h", 0, 0.2526, 0.5], ["Ir", "4k", 0.25, 0.2545, 0.0571], ["Ga", "2b", 0, 0.5, 0], ["Ga", "2e", 0.25, 0, 0.5511], ["Ga", "2f", 0.25, 0.5, 0.5485]], "relaxed_in": "r²SCAN", "starting_structure": "a calculated one from the Alexandria database"}, "values": {"sites": {"Ir1": {"isomer_shift_mm_per_s": -0.47, "quadrupole_splitting_mm_per_s": 2.26, "Vzz_1e21_V_per_m2": 14.0, "asymmetry": 0.55, "Vzz_axis": "at 57° to its shortest bond (to Ga)"}, "Ir2": {"isomer_shift_mm_per_s": -0.64, "quadrupole_splitting_mm_per_s": -1.22, "Vzz_1e21_V_per_m2": -7.03, "asymmetry": 0.89, "Vzz_axis": "at 45° to its shortest bond (to Ga)"}}, "mean_isomer_shift_mm_per_s": -0.55}, "ground_state": {"method": "r²SCAN", "program": "dft", "energy_above_hull_meV_per_atom": 55, "magnetic_order": "none"}, "notes_on_the_results": {"notes": ["The parameters are for atoms at rest. Velocities are for the γ ray of 73 keV. The splitting has the sign of eQVzz, for the ground level's tabulated quadrupole moment Q of +751 mb (Stone, IAEA, INDC(NDS)-0833, 2021). A site's number counts its element's sites in the structure's order.", "By Löwdin's projections in the DFT code, Ir1's d orbitals hold 8.10 electrons, and dxy + dx²−y² − (dxz + dyz)/2 − dz² is −0.04, with z along the axis of Vzz; Ir2's d orbitals hold 8.10 electrons, and dxy + dx²−y² − (dxz + dyz)/2 − dz² is +0.05, with z along the axis of Vzz. These counts move charge from anions to cations, so they compare only between sites with like neighbours, and to about 0.03 electron. A positive imbalance makes Vzz more positive, but uneven p orbitals, which aren't counted, often outweigh it.", "The isomer shift is against Ir metal, from the density at the nucleus by a straight line that is fitted to the measured shifts of 7 sites. So few sites make the known error itself unsure, and five of them are complex ions, which we calculated in salts of our own choice.", "The remaining notes are on the crystal's structure and ground state.", "Started from a learned potential's guess instead, DFT relaxes the crystal into another form, with space group P4/mmm and 14.10 Å³ per atom, which is 24 meV per atom lower, and which the energy above the hull doesn't count."]}, "run_times": {"this_property": ["r²SCAN single point with electric field gradients (16 atoms, 800 k-points): 2.7 min on 4 vCPUs (Intel Xeon).", "r²SCAN single point with electric field gradients on a coarser k-mesh as a check (16 atoms, 384 k-points): 65 s on 4 vCPUs (Intel Xeon).", "r²SCAN single point (16 atoms, 384 k-points): 35 s on 16 vCPUs (Intel Xeon).", "Together these used 25 vCPU-minutes."]}}